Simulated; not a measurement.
{"formula": "Sr2CoC4", "space_group": "P-1", "property": "relaxed structure and formation energy", "method": {"name": "r²SCAN", "program": "dft", "known_error": "On alloys and other crystals with few anions or none in our tests, it missed measured formation enthalpies by 0.05 eV per atom and volumes by 1.5% on average. Its competing phases and elements may have used any of our builds. Put on one zero, their energies agreed within 0.13 meV per atom in nine of ten, but about one magnetic run in fifty ended in another state."}, "notes": ["A learned potential took the relaxation's first steps, and DFT finished it. No distortion of lower symmetry was looked for, except any that an order of spins or orbitals brings, so the crystal may be unstable against one.", "The hull is built from a list of measured and predicted phases of these elements, in the same method. Most of those were relaxed by a learned potential and then loosely by DFT, which in a few left the potential's cell as it was.", "In our tests the cohesive energies of 22 transition metals missed by 0.4 eV per atom on average, and a compound carries its elements' errors in proportion.", "A label such as Sr1 counts that element's sites, in the structure's order.", "Our list of phases has no other structure of this formula, so none was compared.", "r²SCAN puts the magnetic metals Cr, Fe and Co too low in energy beside many of their compounds, so one that has been made can seem unstable, most of all where that element is among its competing phases. In our tests, the formation energies of CoSb, Co₂P, Zr₂Co, HfCo₂, FeGe, FeSi and Cr₃Si lay about 0.1 to 0.2 eV per atom above measured ones, but those of Pt's alloys with Cr or Fe (CrPt₃, FePt, FePt₃ and Fe₃Pt) lay about as far below.", "Its gap is called direct or indirect in the zone of the magnetic cell, which is twice as large as the crystal's primitive cell and folds its bands.", "In an intermetallic compound, boride, carbide or silicide of a transition metal, the gap in r²SCAN can be too wide as well as too narrow.", "r²SCAN can choose the wrong magnetic order, or give one to a crystal that really has none."], "values": {"formation_energy_eV_per_atom": -0.021, "energy_above_hull_meV_per_atom": 106, "cohesive_energy_eV_per_atom": 5.56, "band_gap_eV": 0.57, "gap_is_direct": false, "least_direct_gap_eV": 0.64, "density_g_per_cm3": 4.15, "volume_Å3_per_atom": 16.15, "magnetic_order": "antiferromagnetic", "kind_of_order_is_decided_in_this_method": true, "net_moment_μB_per_formula_unit": 0.0, "dimensions_of_bonding": 3, "is_polar": false, "nearest_neighbours_Å": {"C–C": 1.29, "Co–C": 1.87, "Sr–C": 2.66}, "neighbours": {"Sr1": "9 C at 2.68 to 3.16 Å [1 more C at 3.75 Å]", "Sr2": "8 C at 2.66 to 3.04 Å [1 more C at 3.37 Å]", "Co": "4 C at 1.87 to 2.16 Å and 2 Co at 2.66 and 2.71 Å [CoC₄, with angles of 97 to 127°]", "C1": "1 C at 1.30 Å, 2 Co at 1.87 and 2.11 Å and 3 Sr (1 at 2.78, 1 at 2.79 and 1 at 3.01 Å)", "C2 and C3": "1 C at 1.29 to 1.30 Å and 5 Sr at 2.66 to 3.04 Å", "C4": "1 C at 1.29 Å, 2 Co at 1.93 and 2.16 Å and 4 Sr at 2.82 to 3.16 Å"}, "shortest_distances_of_other_pairs_Å": {"Sr–Co": 3.17, "Sr–Sr": 3.7}, "lowest_mixture_of_other_formulas": [{"formula": "Sr2C3", "space_group": "C2/m", "share_of_atoms": 0.635, "formation_energy_eV_per_atom": -0.172, "structure_is_from": "our own calculations"}, {"formula": "SrC6", "space_group": "P6_3/mmc", "share_of_atoms": 0.222, "formation_energy_eV_per_atom": -0.081, "structure_is_from": "the Materials Project"}, {"formula": "Co", "share_of_atoms": 0.143}], "energy_above_that_mixture_meV_per_atom": 106}, "structure": {"cell": {"a": 5.365, "b": 7.059, "c": 7.276, "alpha": 64.21, "beta": 68.86, "gamma": 70.33}, "sites": [["Sr", "2i", 0.143, 0.1865, 0.0351], ["Sr", "2i", 0.3438, 0.4781, 0.3166], ["Co", "2i", 0.2477, 0.0034, 0.4966], ["C", "2i", 0.0392, 0.7614, 0.5758], ["C", "2i", 0.141, 0.5678, 0.6882], ["C", "2i", 0.3671, 0.814, 0.9392], ["C", "2i", 0.4441, 0.9222, 0.7413]], "relaxed_in": "r²SCAN", "before_relaxation": {"source": "a calculated one from the Alexandria database", "space_group": "Ibam", "cell": {"a": 7.581, "b": 11.343, "c": 5.296}, "sites": [["Sr", "8j", 0.1768, 0.3578, 0], ["Co", "4a", 0, 0, 0.25], ["C", "8j", 0.1588, 0.0776, 0], ["C", "8j", 0.1865, 0.6281, 0]]}}, "notes_on_the_results": {"notes": ["The crystal's relaxation began in space group Ibam with 14 atoms in the primitive cell, and didn't keep that symmetry.", "Through its 9 C, Sr1 shares faces with 4 Sr, edges with 7 Sr and 2 Co, and corners with 2 Sr and 4 Co. Through its 8 C, Sr2 shares faces with 3 Sr, edges with 6 Sr and 1 Co, and corners with 4 Sr and 4 Co. Through its 4 C, Co shares edges with 3 Sr and 2 Co, and corners with 8 Sr.", "The formation energy is relative to fcc Sr (ferromagnetic in r²SCAN, unlike the real metal; the moments lower that metal by about 8 meV per Sr atom), ferromagnetic fcc Co (lower in r²SCAN than its usual form) and graphite."]}, "run_times": {"relaxation_and_ground_state": ["The learned potential PET-OMat, first guess at the structure, which DFT may not use (14 atoms): 7 s on 4 vCPUs (AMD EPYC).", "r²SCAN single point, 4 runs (14 atoms): from 10 s (160 k-points, light settings) to 13 s (240 k-points, light settings) on 4 vCPUs (Intel Xeon), summing to 46 s.", "r²SCAN single point, 18 runs: from 6 s (14 atoms, 160 k-points, spin-polarised, light settings) to 50 s (28 atoms, 96 k-points, spin-polarised, light settings) on 16 vCPUs, summing to 4.9 min.", "r²SCAN relaxation, 5 runs: from 7 s (14 atoms, 192 k-points, 6 steps) to 61 s (28 atoms, 100 k-points, spin-polarised, 13 steps) on 16 vCPUs, summing to 2.8 min.", "r²SCAN single point with band energies, 3 runs (28 atoms, 100 k-points, spin-polarised): from 46 s (bands at 75 k-points) to 3.5 min (bands at 112 k-points) on 16 vCPUs, summing to 6.1 min.", "Together these used 3.7 vCPU-hours."]}}